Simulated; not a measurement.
{"formula": "Li2BeH4", "space_group": "P2_1/c", "property": "electric field gradients and quadrupole couplings", "method": {"name": "r²SCAN", "program": "dft", "known_error": "In our tests on 74 crystals, 83 quadrupole couplings of various elements lay typically 10% from the measured ones, and within 25% four times in five, though small ones can be far off."}, "notes": ["The gradients are for atoms at rest. Vzz is the tensor's principal value of largest size. A coupling is the size of eQVzz/h, for the isotope's tabulated quadrupole moment Q (Stone, IAEA, INDC(NDS)-0833, 2021). A site's number counts its element's sites in the structure's order.", "Our tests had no ²H.", "The remaining notes are on the crystal's structure and ground state.", "The gap in r²SCAN is typically 20 to 30% too narrow, by our tests."], "caution": "Some of these results are doubtful; see the notes after them.", "values": {"sites": {"Li1": {"Vzz_1e21_V_per_m2": -0.083, "asymmetry": 0.76, "Vzz_axis": "towards a neighbouring H", "isotope": "7Li", "quadrupole_coupling_size_MHz": 0.08, "highest_NQR_line_MHz": 0.044}, "Li2": {"Vzz_1e21_V_per_m2": -0.052, "asymmetry": 0.67, "Vzz_axis": "at 44° to the line to its nearest atom, an H", "isotope": "7Li", "quadrupole_coupling_size_MHz": 0.05, "highest_NQR_line_MHz": 0.027}, "Li3": {"Vzz_1e21_V_per_m2": -0.114, "asymmetry": 0.01, "Vzz_axis": "towards a neighbouring H", "isotope": "7Li", "quadrupole_coupling_size_MHz": 0.11, "highest_NQR_line_MHz": 0.055}, "Li4": {"Vzz_1e21_V_per_m2": -0.071, "asymmetry": 0.64, "Vzz_axis": "at 47° to the line to its nearest atom, an H", "isotope": "7Li", "quadrupole_coupling_size_MHz": 0.068, "highest_NQR_line_MHz": 0.036}, "Be1": {"Vzz_1e21_V_per_m2": 0.136, "asymmetry": 0.89, "isotope": "9Be", "quadrupole_coupling_size_MHz": 0.174, "highest_NQR_line_MHz": 0.098}, "Be2": {"Vzz_1e21_V_per_m2": -0.114, "asymmetry": 0.63, "isotope": "9Be", "quadrupole_coupling_size_MHz": 0.146, "highest_NQR_line_MHz": 0.078}, "H1": {"Vzz_1e21_V_per_m2": 0.92, "asymmetry": 0.29, "isotope": "2H", "quadrupole_coupling_size_MHz": 0.063, "highest_NQR_line_MHz": 0.052}, "H2": {"Vzz_1e21_V_per_m2": 0.95, "asymmetry": 0.18, "isotope": "2H", "quadrupole_coupling_size_MHz": 0.066, "highest_NQR_line_MHz": 0.053}, "H3": {"Vzz_1e21_V_per_m2": 0.65, "asymmetry": 0.14, "isotope": "2H", "quadrupole_coupling_size_MHz": 0.045, "highest_NQR_line_MHz": 0.035}, "H4": {"Vzz_1e21_V_per_m2": 0.9, "asymmetry": 0.2, "isotope": "2H", "quadrupole_coupling_size_MHz": 0.062, "highest_NQR_line_MHz": 0.05}, "H5": {"Vzz_1e21_V_per_m2": 0.77, "asymmetry": 0.15, "isotope": "2H", "quadrupole_coupling_size_MHz": 0.053, "highest_NQR_line_MHz": 0.042}, "H6": {"Vzz_1e21_V_per_m2": 0.88, "asymmetry": 0.09, "isotope": "2H", "quadrupole_coupling_size_MHz": 0.06, "highest_NQR_line_MHz": 0.047}, "H7": {"Vzz_1e21_V_per_m2": 0.84, "asymmetry": 0.13, "isotope": "2H", "quadrupole_coupling_size_MHz": 0.058, "highest_NQR_line_MHz": 0.045}, "H8": {"Vzz_1e21_V_per_m2": 0.92, "asymmetry": 0.24, "isotope": "2H", "quadrupole_coupling_size_MHz": 0.064, "highest_NQR_line_MHz": 0.052}}}, "structure": {"cell": {"a": 6.959, "b": 8.258, "c": 8.187, "beta": 92.92}, "sites": [["Li", "4e", 0.0807, 0.073, 0.2943], ["Li", "4e", 0.1822, 0.0749, 0.9414], ["Li", "4e", 0.3422, 0.0902, 0.5906], ["Li", "4e", 0.379, 0.7151, 0.5888], ["Be", "4e", 0.0158, 0.7068, 0.9349], ["Be", "4e", 0.4663, 0.0696, 0.2001], ["H", "4e", 0.0395, 0.1302, 0.7165], ["H", "4e", 0.0517, 0.6248, 0.4093], ["H", "4e", 0.1509, 0.2032, 0.4703], ["H", "4e", 0.1678, 0.6277, 0.027], ["H", "4e", 0.2824, 0.4954, 0.6504], ["H", "4e", 0.4014, 0.0585, 0.8259], ["H", "4e", 0.4733, 0.0921, 0.374], ["H", "4e", 0.4868, 0.717, 0.3781]], "relaxed_in": "r²SCAN", "starting_structure": "a measured one, of the deuterated compound, from the Crystallography Open Database"}, "ground_state": {"method": "r²SCAN", "program": "dft", "energy_above_hull_meV_per_atom": 0, "magnetic_order": "none"}, "notes_on_the_results": {"notes": ["Where the asymmetry is near 1, Vzz's sign and axis say little.", "The remaining notes are on the crystal's structure and ground state.", "Learned potentials relaxed some other structures of this formula and put them higher, and DFT didn't calculate them, so one may still be lower."]}, "run_times": {"this_property": ["r²SCAN single point with electric field gradients (56 atoms, 90 k-points): 10 s on 16 vCPUs (AMD EPYC)."]}}